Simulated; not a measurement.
{"series": "TaCp(CO)4* → TaCp(CO)3* + CO* (Cp is cyclopentadienyl, C5H5), on the clean faces of conductors", "what_changes": "the face", "about": "These values are gathered from the members' own records, and the series may have further members that aren't given here. A pair of members is compared in the methods that have both. The methods disagree on it if two put it in opposite orders, each by more than any stated margin, and it's otherwise too close to tell if one is within that margin. Signs are counted likewise. A percentage is null where the mean size is within the margin. Agreement between methods doesn't show that they're right.", "quantities": [{"quantity": "the reaction's energy, in eV", "methods_and_checks": ["Plane-wave PAW DFT. rev-vdW-DF2 made the structures and vibrations, from starts that learned potentials proposed, and r²SCAN+rVV10, optB88-vdW and RPBE are single points on those structures. optB88-vdW is close kin to rev-vdW-DF2, so their agreement shows little, and RPBE has no dispersion, so it binds large fragments too weakly. A star marks what is adsorbed. Each fragment is alone in its cell on a clean face, where a film that grows is crowded and rough. Energies are electronic, with no zero-point energy unless they say so. Against 9 binding energies of H, O and small molecules on Ru, Rh and Ir, derived from measurements, the mean absolute error was 0.33 eV (29% of the mean size) in rev-vdW-DF2, 0.49 (43%) in r²SCAN+rVV10, 0.33 (29%) in optB88-vdW and 0.29 (25%) in RPBE. In rev-vdW-DF2, all of them were too strong. RPBE's error is mostly that of NH₃ and two alkanes, which it binds too weakly or not at all. In rev-vdW-DF2, 7 differences between them of over 0.2 eV (0.61 on average) were 25% off, and 100% had the right sign. So rev-vdW-DF2 missed our pass mark (0.2 eV and 25%, with differences under 50% off and 85% right in sign). Trends between faces are barely tested. No measured case had a halogen, a precursor or a large ligand, or was on Mo or a compound. In all 26 whole reactions that were checked against tabulated enthalpies (of metal halides, carbonyls and RuO₄), all four methods put the way from the gaseous precursor to the film too far uphill, by a mean 1.6 to 1.9 eV a molecule (47% to 57% of the mean size). Their spread doesn't show this error, and how it's shared among the steps is unknown."], "members": [{"member": "Al₃Ta(110)", "rev-vdW-DF2": -1.1, "r²SCAN+rVV10": -1.11, "optB88-vdW": -1.07, "RPBE": -1.16}, {"member": "TaSi₂(10-12)", "note": "TaCp(CO)4* moves an atom of the slab by 1.08 Å, so it doesn't simply lie on the face as that was cut. TaCp(CO)3* moves an atom of the slab by 1.25 Å, so it doesn't simply lie on the face as that was cut.", "rev-vdW-DF2": -1.7, "r²SCAN+rVV10": -1.75, "optB88-vdW": -1.63, "RPBE": -1.93}, {"member": "ε-TaN(10-11)", "rev-vdW-DF2": -2.38, "r²SCAN+rVV10": -2.57, "optB88-vdW": -2.19, "RPBE": -1.7}], "agreement": {"margin": 0.05, "all methods but RPBE": {"on_each_member's_sign": {"agree": 3, "disagree": 0}, "on_each_pair's_order": {"agree": 3, "disagree": 0}}, "all methods": {"on_each_member's_sign": {"agree": 3, "disagree": 0}, "on_each_pair's_order": {"agree": 2, "disagree": 1}}, "r²SCAN+rVV10 against rev-vdW-DF2": {"on_each_member's_sign": {"agree": 3, "disagree": 0}, "on_each_pair's_order": {"agree": 3, "disagree": 0}, "mean_difference": -0.0833, "mean_absolute_difference_as_percent_of_the_mean_size": 4.8, "mean_absolute_difference_in_changes_between_members_as_percent_of_their_mean_size": 14.1}, "optB88-vdW against rev-vdW-DF2": {"on_each_member's_sign": {"agree": 3, "disagree": 0}, "on_each_pair's_order": {"agree": 3, "disagree": 0}, "mean_difference": 0.0967, "mean_absolute_difference_as_percent_of_the_mean_size": 5.6, "mean_absolute_difference_in_changes_between_members_as_percent_of_their_mean_size": 12.5}, "RPBE against rev-vdW-DF2": {"on_each_member's_sign": {"agree": 3, "disagree": 0}, "on_each_pair's_order": {"agree": 2, "disagree": 1}, "mean_difference": 0.13, "mean_absolute_difference_as_percent_of_the_mean_size": 18.7, "mean_absolute_difference_in_changes_between_members_as_percent_of_their_mean_size": 71.1}}}, {"quantity": "the barrier, as the rise from the reactants to the highest of them, the top and the products, in eV", "methods_and_checks": ["Plane-wave PAW DFT. rev-vdW-DF2 made the structures and vibrations, from starts that learned potentials proposed, and r²SCAN+rVV10, optB88-vdW and RPBE are single points on those structures. optB88-vdW is close kin to rev-vdW-DF2, so their agreement shows little, and RPBE has no dispersion, so it binds large fragments too weakly. A star marks what is adsorbed. Each fragment is alone in its cell on a clean face, where a film that grows is crowded and rough. Energies are electronic, with no zero-point energy unless they say so. Against 15 barriers of small molecules on Ru, Rh, Ir and NiAl, derived from measurements (three are those of functionals that match molecular beams, one of them RPBE), the mean absolute error was 0.41 eV (46% of the mean size) in rev-vdW-DF2, 0.50 (55%) in r²SCAN+rVV10, 0.35 (39%) in optB88-vdW and 0.16 (18%) in RPBE. On average rev-vdW-DF2 put the 7 from the gas 0.56 eV (77%) too low, the 5 splittings on the surface 0.29 eV (31%) too low and the 3 recombinations 0.28 eV (22%) too high. In rev-vdW-DF2, 29 differences between them of over 0.2 eV (0.87 on average) were 58% off, and 86% had the right sign. So rev-vdW-DF2 missed our pass mark (0.2 eV and 25%, with differences under 50% off and 85% right in sign). RPBE met it. Trends between faces are barely tested. No measured case had a halogen, a precursor or a large ligand, or was on Mo or a silicide. In all 26 whole reactions that were checked against tabulated enthalpies (of metal halides, carbonyls and RuO₄), all four methods put the way from the gaseous precursor to the film too far uphill, by a mean 1.6 to 1.9 eV a molecule (47% to 57% of the mean size). Their spread doesn't show this error, and how it's shared among the steps is unknown."], "members": [{"member": "Al₃Ta(110)", "rev-vdW-DF2": 0.27, "r²SCAN+rVV10": 0.28, "optB88-vdW": 0.21, "RPBE": 0.24}, {"member": "TaSi₂(10-12)", "note": "On the lowest proposed path DFT found no saddle, and its products relaxed straight back to the reactants. The path may rise further, so the barrier is a lower bound for it. TaCp(CO)4* moves an atom of the slab by 1.08 Å, so it doesn't simply lie on the face as that was cut. TaCp(CO)3* moves an atom of the slab by 1.25 Å, so it doesn't simply lie on the face as that was cut.", "rev-vdW-DF2": 0.21, "r²SCAN+rVV10": 0.1, "optB88-vdW": 0.28, "RPBE": 0.32}, {"member": "ε-TaN(10-11)", "rev-vdW-DF2": 0.51, "r²SCAN+rVV10": 0.6, "optB88-vdW": 0.46, "RPBE": 0.33}], "agreement": {"margin": 0.05, "all methods but RPBE": {"on_each_member's_sign": {"agree": 3, "disagree": 0}, "on_each_pair's_order": {"agree": 2, "disagree": 1}}, "all methods": {"on_each_member's_sign": {"agree": 3, "disagree": 0}, "on_each_pair's_order": {"agree": 1, "disagree": 1, "too_close_to_tell": 1}}, "r²SCAN+rVV10 against rev-vdW-DF2": {"on_each_member's_sign": {"agree": 3, "disagree": 0}, "on_each_pair's_order": {"agree": 3, "disagree": 0}, "mean_difference": -0.00333, "mean_absolute_difference_as_percent_of_the_mean_size": 21.2, "mean_absolute_difference_in_changes_between_members_as_percent_of_their_mean_size": 66.7}, "optB88-vdW against rev-vdW-DF2": {"on_each_member's_sign": {"agree": 3, "disagree": 0}, "on_each_pair's_order": {"agree": 2, "disagree": 1}, "mean_difference": -0.0133, "mean_absolute_difference_as_percent_of_the_mean_size": 18.2, "mean_absolute_difference_in_changes_between_members_as_percent_of_their_mean_size": 43.3}, "RPBE against rev-vdW-DF2": {"on_each_member's_sign": {"agree": 3, "disagree": 0}, "on_each_pair's_order": {"agree": 1, "disagree": 1, "too_close_to_tell": 1}, "mean_difference": -0.0333, "mean_absolute_difference_as_percent_of_the_mean_size": 32.3, "mean_absolute_difference_in_changes_between_members_as_percent_of_their_mean_size": 96.7}}}]}